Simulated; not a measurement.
{"material": "SrTiO₃/BiAl₀.₂₅Sc₀.₇₅O₃ on SrTiO₃(001)", "family": "junctions of perovskite oxides", "design": {"substrate": "SrTiO3", "face": "001", "first": "SrTiO3", "second": "BiAl0.25Sc0.75O3"}, "junction": "SrTiO₃/BiAl₀.₂₅Sc₀.₇₅O₃ on SrTiO₃(001)", "structure": "perovskite", "substrate": "SrTiO₃", "face": "(001)", "method": {"program": "dft", "version": "0.2.0 for most permittivities and relaxations of superlattices", "settings": "PAW at 520 eV. Each layer is relaxed in r²SCAN as a strained bulk crystal. Its band edges are those of a dielectric-dependent hybrid, which is PBE0 with its share of exact exchange set once to the inverse of the layer's electronic permittivity in r²SCAN. r²SCAN adds the shifts from a finer k-mesh and from spin–orbit coupling. The potentials at the atoms of an r²SCAN superlattice line up the two layers, whose middles are held while the interfaces relax, and the barriers are the mean of its two interfaces'."}, "check_against_measurements": {"summary": "The barrier for holes was compared with five measured junctions (Schafranek et al., 2011; Treske et al., 2015; Baniecki et al., 2017; Kim et al., 2019; Hoffmann et al., 2026), which are too few for a verdict. Two of the five are photoemission values that their authors think 0.3 and 0.4 eV too small, and two more junctions were left out since laboratories disagree. Its mean error was 0.58 eV in a value, more than the measured values' mean size of 0.34 eV, and 0.43 eV in a change between two junctions, which beats predicting no change (0.73 eV) only through one of the five. Two barriers calculated as 1.1 eV were measured as 0.16 and 0.30 eV, and one calculated as −0.54 eV as 0.15 eV. HSE06, which hadn't been chosen beforehand, did better on the same five, with 0.37 eV in a value and 0.16 eV in a change. The barrier for electrons did worse than predicting no change, with a mean error of 1.2 eV on six junctions, whose values were derived from valence offsets and gaps, or from tunnelling fits that their authors call underestimates (Kim et al., 2017 and 2019; Cho et al., 2021). Alloys and the gaps are unchecked.", "properties": {"barrier for holes": {"bar": "missed, with too few cases, an error in a change of 0.43 eV, against a bar of 0.35 and 0.73 for predicting no change, and an error in a value of 0.58 eV, against a bar of 0.17", "least_change_taken_as_resolved": "0.75 eV"}}, "failed": {"barrier for electrons": "an error in a change of 0.83 eV, against a bar of 0.13 and 0.27 for predicting no change"}}, "warnings": "An alloy is one small ordered cell, the interfaces are undoped, and the atoms don't vibrate. Whether a layer could be grown, or would relax its strain, separate or take another structure, is untested. Each bulk layer keeps a centre of inversion, so a ferroelectric is calculated unpolarised. The superlattice's free planes can polarise. In five junctions with a titanate, barring their moves in the plane changed the r²SCAN line-up by up to 0.05 eV. Relaxed in the DFT code's r²SCAN, eleven alloys' lattice constants lay from 0.1% below to 0.8% above the interpolated ones, so an alloy's strains can be out by that much. Two B cations in equal amounts are in rock-salt order, whose gap may be far from a random alloy's. The layers share an AO plane at one interface and a BO₂ plane at the other, and the barriers are the mean of the two. Those planes leave no charge even where the cations' valences differ, so any electron gas is left out.", "definitions": "The barrier for electrons is the second layer's conduction edge less the first's, and that for holes is the first's valence edge less the second's. Of the four methods, the last is the result, and the only one that the check against measurements speaks of. The substrate only sets the lattice in the plane. Strain is positive under tension, against a lattice that in an alloy is interpolated linearly between calculated ones.", "barriers_from_the_first_layer_into_the_second_eV": {"r²SCAN": {"electrons": 1.469, "holes": -0.559}, "HSE06": {"electrons": 1.242, "holes": -0.764}, "dielectric-dependent hybrid": {"electrons": 1.247, "holes": -0.755}, "that hybrid with spin–orbit coupling": {"electrons": 0.686, "holes": -0.722}}, "calculated_alignment": "staggered (type II)", "layers": [{"material": "SrTiO₃", "is_an_ordered_model_of_an_alloy": false, "strains_along_the_cell_vectors_in_the_plane_percent": [0.0, 0.0], "principal_strains_in_the_plane_percent": [0.0, 0.0], "strain_along_the_growth_percent": -0.07, "mean_bonds_A": {"Ti–O": 1.955}, "mean_B_O_B_angles_degrees": {"in the plane": 174.8, "across the plane": 172.7}, "electronic_permittivity_r2scan": 5.65, "share_of_exact_exchange": 0.177, "orbitals_of_the_edges_r2scan": {"valence": {"O 2p": 0.995, "Ti 3d": 0.005}, "conduction": {"Ti 3d": 1.0}}, "gap_eV": {"r²SCAN": 2.306, "HSE06": 3.384, "dielectric-dependent hybrid": 3.457, "that hybrid with spin–orbit coupling": 3.447}, "structure_before_relaxing_A": {"symbols": ["O", "O", "O", "O", "O", "O", "O", "O", "O", "O", "O", "O", "Ti", "Ti", "Ti", "Ti", "Sr", "Sr", "Sr", "Sr"], "cell": [[5.524, 0.0, 0.0], [0.0, 5.524, 0.0], [0.0, 0.0, 7.812]], "positions": [[1.2429, 1.5191, -0.195303], [4.0049, 1.2429, 0.195303], [1.5191, 4.2811, -0.195303], [4.2811, 4.0049, 0.195303], [0.276196, 0.0, 1.953], [2.485804, 2.762, 1.953], [1.2429, 1.5191, 4.101303], [4.0049, 1.2429, 3.710697], [1.5191, 4.2811, 4.101303], [4.2811, 4.0049, 3.710697], [-0.276196, 0.0, 5.859], [3.038196, 2.762, 5.859], [0.0, 0.0, 0.0], [2.762, 2.762, 0.0], [0.0, 0.0, 3.906], [2.762, 2.762, 3.906], [2.762, 0.0, 1.953], [0.0, 2.762, 1.953], [2.762, 0.0, 5.859], [0.0, 2.762, 5.859]]}, "structure_after_relaxing_A": {"symbols": ["O", "O", "O", "O", "O", "O", "O", "O", "O", "O", "O", "O", "Ti", "Ti", "Ti", "Ti", "Sr", "Sr", "Sr", "Sr"], "cell": [[5.524, 0.0, 0.0], [0.0, 5.524, 0.0], [0.0, 0.0, 7.806598]], "positions": [[1.380011, 1.382032, 7.718395], [4.142011, 1.379968, 0.088204], [1.381989, 4.144032, 7.718395], [4.143989, 4.141968, 0.088204], [0.123908, 0.000296, 1.95165], [2.638092, 2.762296, 1.95165], [1.380011, 1.382032, 3.991503], [4.142011, 1.379968, 3.815095], [1.381989, 4.144032, 3.991503], [4.143989, 4.141968, 3.815095], [5.400092, -0.000296, 5.854949], [2.885908, 2.761704, 5.854949], [0.0, -0.0, -0.0], [2.762, 2.762, -0.0], [0.0, -0.0, 3.903299], [2.762, 2.762, 3.903299], [2.764419, -0.000317, 1.95165], [-0.002419, 2.761683, 1.95165], [2.759581, 0.000317, 5.854949], [0.002419, 2.762317, 5.854949]]}}, {"material": "BiAl₀.₂₅Sc₀.₇₅O₃", "is_an_ordered_model_of_an_alloy": true, "strains_along_the_cell_vectors_in_the_plane_percent": [-1.53, -1.53], "principal_strains_in_the_plane_percent": [-1.53, -1.53], "strain_along_the_growth_percent": 1.58, "mean_bonds_A": {"Al–O": 1.95, "Sc–O": 2.095}, "mean_B_O_B_angles_degrees": {"in the plane": 146.3, "across the plane": 148.6}, "electronic_permittivity_r2scan": 6.11, "share_of_exact_exchange": 0.164, "orbitals_of_the_edges_r2scan": {"valence": {"O 2s": 0.006, "O 2p": 0.805, "Sc 4s": 0.005, "Sc 3d": 0.016, "Bi 6s": 0.157, "Bi 6p": 0.009}, "conduction": {"O 2s": 0.132, "O 2p": 0.142, "Sc 4s": 0.008, "Sc 3d": 0.157, "Bi 6p": 0.556}}, "gap_eV": {"r²SCAN": 3.216, "HSE06": 3.863, "dielectric-dependent hybrid": 3.949, "that hybrid with spin–orbit coupling": 3.411}, "structure_before_relaxing_A": {"symbols": ["O", "O", "O", "O", "O", "O", "O", "O", "O", "O", "O", "O", "Al", "Sc", "Sc", "Sc", "Bi", "Bi", "Bi", "Bi"], "cell": [[5.524, 0.0, 0.0], [0.0, 5.524, 0.0], [0.0, 0.0, 8.007883]], "positions": [[1.2429, 1.5191, -0.20019], [4.0049, 1.2429, 0.20019], [1.5191, 4.2811, -0.20019], [4.2811, 4.0049, 0.20019], [0.276209, 0.0, 2.001971], [2.485791, 2.762, 2.001971], [1.2429, 1.5191, 4.204132], [4.0049, 1.2429, 3.803751], [1.5191, 4.2811, 4.204132], [4.2811, 4.0049, 3.803751], [-0.276209, 0.0, 6.005912], [3.038209, 2.762, 6.005912], [0.0, 0.0, 0.0], [2.762, 2.762, 0.0], [0.0, 0.0, 4.003941], [2.762, 2.762, 4.003941], [2.762, 0.0, 2.001971], [0.0, 2.762, 2.001971], [2.762, 0.0, 6.005912], [0.0, 2.762, 6.005912]]}, "structure_after_relaxing_A": {"symbols": ["O", "O", "O", "O", "O", "O", "O", "O", "O", "O", "O", "O", "Al", "Sc", "Sc", "Sc", "Bi", "Bi", "Bi", "Bi"], "cell": [[5.524, 0.0, 0.0], [0.0, 5.524, 0.0], [0.006441, -0.007114, 8.059178]], "positions": [[1.032216, 1.573348, 7.69623], [3.955299, 1.072652, 0.400566], [1.575143, 4.444234, 7.658613], [4.498226, 3.943538, 0.362948], [0.545267, 0.133527, 1.908484], [2.204282, 2.882708, 1.997671], [1.03955, 1.705474, 4.466692], [3.791584, 1.031686, 3.603299], [1.738858, 4.485201, 4.455879], [4.490891, 3.811413, 3.592487], [4.985175, -0.140641, 6.150694], [3.32616, 2.634179, 6.061507], [0.0, 0.0, 0.0], [2.762, 2.762, 0.0], [0.003221, -0.003557, 4.029589], [2.765221, 2.758443, 4.029589], [2.821538, -0.188702, 1.977989], [-0.036983, 2.54461, 1.945373], [2.708904, 0.181589, 6.081189], [0.043425, 2.972277, 6.113805]]}}], "superlattice": {"thicknesses_A": {"BiAl₀.₂₅Sc₀.₇₅O₃": 22.2, "SrTiO₃": 25.4}, "atoms_held": [1, 3, 6, 8, 11, 14, 17, 20, 23, 26, 29, 31, 34, 36, 39, 42, 45, 48, 51, 53, 56, 59, 63, 66, 70, 73, 76, 79, 82, 85, 89, 92, 95, 98, 102, 105, 108, 111, 115, 118], "structure_before_relaxing_A": {"symbols": ["O", "O", "O", "O", "O", "O", "O", "O", "O", "O", "O", "O", "O", "O", "O", "O", "O", "O", "O", "O", "O", "O", "O", "O", "O", "O", "O", "O", "O", "O", "O", "O", "O", "Al", "Al", "Al", "Sc", "Sc", "Sc", "Sc", "Sc", "Sc", "Sc", "Sc", "Bi", "Bi", "Bi", "Bi", "Bi", "Bi", "Bi", "Bi", "Bi", "Bi", "Bi", "O", "O", "O", "O", "O", "O", "O", "O", "O", "O", "O", "O", "O", "O", "O", "O", "O", "O", "O", "O", "O", "O", "O", "O", "O", "O", "O", "O", "O", "O", "O", "O", "O", "O", "O", "O", "O", "O", "O", "Ti", "Ti", "Ti", "Ti", "Ti", "Ti", "Ti", "Ti", "Ti", "Ti", "Ti", "Ti", "Ti", "Sr", "Sr", "Sr", "Sr", "Sr", "Sr", "Sr", "Sr", "Sr", "Sr", "Sr", "Sr", "Sr"], "cell": [[5.524, 0.0, 0.0], [0.0, 5.524, 0.0], [0.017713, -0.019563, 47.534183]], "positions": [[1.043487, 1.560898, 47.171235], [1.032216, 1.573348, 7.69623], [1.038657, 1.566234, 15.755408], [3.96174, 1.065538, 8.459744], [3.968181, 1.058424, 16.518922], [1.586414, 4.431784, 47.133618], [1.575143, 4.444234, 7.658613], [1.581584, 4.43712, 15.717791], [4.504667, 3.936424, 8.422126], [4.511108, 3.92931, 16.481304], [0.545267, 0.133527, 1.908484], [0.551708, 0.126413, 9.967662], [0.558149, 0.119299, 18.02684], [2.204282, 2.882708, 1.997671], [2.210723, 2.875594, 10.056849], [2.217164, 2.86848, 18.116027], [1.03955, 1.705474, 4.466692], [1.045991, 1.69836, 12.52587], [1.052432, 1.691246, 20.585048], [3.791584, 1.031686, 3.603299], [3.798025, 1.024572, 11.662477], [3.804466, 1.017458, 19.721655], [1.738858, 4.485201, 4.455879], [1.745299, 4.478087, 12.515057], [1.75174, 4.470973, 20.574235], [4.490891, 3.811413, 3.592487], [4.497332, 3.804299, 11.651665], [4.503773, 3.797185, 19.710843], [4.985175, 5.383359, 6.150694], [4.991616, 5.376245, 14.209872], [3.32616, 2.634179, 6.061507], [3.332601, 2.627065, 14.120685], [3.339042, 2.619951, 22.179863], [-0.0, -0.0, -0.0], [0.006441, 5.516886, 8.059178], [0.012882, 5.509772, 16.118356], [2.768441, 2.754886, 8.059178], [2.774882, 2.747772, 16.118356], [0.003221, 5.520443, 4.029589], [0.009662, 5.513329, 12.088767], [0.016103, 5.506215, 20.147945], [2.765221, 2.758443, 4.029589], [2.771662, 2.751329, 12.088767], [2.778103, 2.744215, 20.147945], [2.821538, 5.335298, 1.977989], [2.827979, 5.328184, 10.037167], [2.83442, 5.32107, 18.096345], [5.487017, 2.54461, 1.945373], [5.493458, 2.537496, 10.004551], [5.499899, 2.530382, 18.063729], [2.708904, 0.181589, 6.081189], [2.715345, 0.174475, 14.140367], [0.043425, 2.972277, 6.113805], [0.049866, 2.965163, 14.172983], [0.056307, 2.958049, 22.232161], [1.397724, 1.362468, 24.026186], [1.397724, 1.362468, 31.832784], [1.397724, 1.362468, 39.639382], [4.159724, 1.360404, 24.202593], [4.159724, 1.360404, 32.009191], [4.159724, 1.360404, 39.815789], [4.142011, 1.379968, 0.088204], [1.399702, 4.124468, 24.026186], [1.399702, 4.124468, 31.832784], [1.399702, 4.124468, 39.639382], [4.161702, 4.122404, 24.202593], [4.161702, 4.122404, 32.009191], [4.161702, 4.122404, 39.815789], [4.143989, 4.141968, 0.088204], [0.141621, 5.504732, 26.066039], [0.141621, 5.504732, 33.872637], [0.141621, 5.504732, 41.679235], [2.655805, 2.742733, 26.066039], [2.655805, 2.742733, 33.872637], [2.655805, 2.742733, 41.679235], [1.397724, 1.362468, 28.105892], [1.397724, 1.362468, 35.91249], [1.397724, 1.362468, 43.719088], [4.159724, 1.360404, 27.929484], [4.159724, 1.360404, 35.736082], [4.159724, 1.360404, 43.54268], [1.399702, 4.124468, 28.105892], [1.399702, 4.124468, 35.91249], [1.399702, 4.124468, 43.719088], [4.161702, 4.122404, 27.929484], [4.161702, 4.122404, 35.736082], [4.161702, 4.122404, 43.54268], [5.417805, 5.504141, 22.16274], [5.417805, 5.50414, 29.969338], [5.417805, 5.504141, 37.775936], [5.417805, 5.50414, 45.582534], [2.903621, 2.74214, 29.969338], [2.903621, 2.74214, 37.775936], [2.903621, 2.74214, 45.582534], [0.017713, 5.504437, 24.114389], [0.017713, 5.504436, 31.920987], [0.017713, 5.504437, 39.727585], [2.779713, 2.742436, 24.114389], [2.779713, 2.742436, 31.920987], [2.779713, 2.742436, 39.727585], [2.762, 2.762, -0.0], [0.017713, 5.504437, 28.017688], [0.017713, 5.504437, 35.824286], [0.017713, 5.504437, 43.630884], [2.779713, 2.742436, 28.017688], [2.779713, 2.742436, 35.824286], [2.779713, 2.742436, 43.630884], [2.782132, 5.50412, 26.066039], [2.782132, 5.50412, 33.872637], [2.782132, 5.50412, 41.679235], [0.015294, 2.74212, 26.066039], [0.015294, 2.74212, 33.872637], [5.539294, 2.74212, 41.679235], [2.777294, 5.504754, 22.16274], [2.777294, 5.504754, 29.969338], [2.777294, 5.504754, 37.775936], [2.777294, 5.504754, 45.582534], [0.020132, 2.742753, 29.969338], [0.020132, 2.742754, 37.775936], [0.020132, 2.742753, 45.582534]]}, "structure_after_relaxing_A": {"symbols": ["O", "O", "O", "O", "O", "O", "O", "O", "O", "O", "O", "O", "O", "O", "O", "O", "O", "O", "O", "O", "O", "O", "O", "O", "O", "O", "O", "O", "O", "O", "O", "O", "O", "Al", "Al", "Al", "Sc", "Sc", "Sc", "Sc", "Sc", "Sc", "Sc", "Sc", "Bi", "Bi", "Bi", "Bi", "Bi", "Bi", "Bi", "Bi", "Bi", "Bi", "Bi", "O", "O", "O", "O", "O", "O", "O", "O", "O", "O", "O", "O", "O", "O", "O", "O", "O", "O", "O", "O", "O", "O", "O", "O", "O", "O", "O", "O", "O", "O", "O", "O", "O", "O", "O", "O", "O", "O", "O", "Ti", "Ti", "Ti", "Ti", "Ti", "Ti", "Ti", "Ti", "Ti", "Ti", "Ti", "Ti", "Ti", "Sr", "Sr", "Sr", "Sr", "Sr", "Sr", "Sr", "Sr", "Sr", "Sr", "Sr", "Sr", "Sr"], "cell": [[5.524, 0.0, 0.0], [0.0, 5.524, 0.0], [0.017713, -0.019563, 47.534183]], "positions": [[1.295364, 1.46365, 47.329026], [1.032216, 1.573348, 7.69623], [1.028523, 1.587831, 15.784775], [3.96174, 1.065538, 8.459744], [4.023831, 1.105176, 16.514089], [1.562723, 4.265413, 47.331767], [1.575143, 4.444234, 7.658613], [1.576366, 4.444631, 15.698229], [4.504667, 3.936424, 8.422126], [4.531526, 3.921055, 16.438098], [0.496215, 0.093311, 1.909487], [0.551708, 0.126413, 9.967662], [0.520535, 0.148555, 17.991527], [2.342383, 2.900015, 1.931507], [2.210723, 2.875594, 10.056849], [2.247759, 2.809376, 18.08504], [1.070554, 1.694395, 4.482287], [1.045991, 1.69836, 12.52587], [1.011585, 1.712662, 20.545995], [3.849008, 1.074241, 3.512655], [3.798025, 1.024572, 11.662477], [3.807216, 1.0109, 19.72234], [1.786831, 4.516093, 4.36222], [1.745299, 4.478087, 12.515057], [1.821107, 4.541704, 20.210586], [4.502593, 3.803323, 3.582893], [4.497332, 3.804299, 11.651665], [4.566519, 3.70656, 20.04085], [4.985085, 5.382208, 6.135341], [4.991616, 5.376245, 14.209872], [3.329255, 2.623172, 6.047963], [3.332601, 2.627065, 14.120685], [3.134577, 2.701894, 22.210611], [0.056222, -0.032136, 0.022929], [0.006441, 5.516886, 8.059178], [-0.012372, 5.504507, 16.083566], [2.768441, 2.754886, 8.059178], [2.801691, 2.758571, 16.1088], [0.000991, 5.528148, 3.997265], [0.009662, 5.513329, 12.088767], [0.037155, 5.513949, 20.103936], [2.769005, 2.747908, 3.996513], [2.771662, 2.751329, 12.088767], [2.704355, 2.71836, 20.126281], [2.767097, 5.299239, 1.904649], [2.827979, 5.328184, 10.037167], [2.724018, 5.297982, 18.192941], [5.371442, 2.575772, 1.885347], [5.493458, 2.537496, 10.004551], [5.488506, 2.448704, 17.969961], [2.698371, 0.177385, 6.06027], [2.715345, 0.174475, 14.140367], [0.035406, 2.960143, 6.104549], [0.049866, 2.965163, 14.172983], [-0.166118, 2.992063, 22.042436], [1.372662, 1.357668, 24.012347], [1.397724, 1.362468, 31.832784], [1.418791, 1.349754, 39.642234], [4.128062, 1.281507, 24.299148], [4.159724, 1.360404, 32.009191], [4.175622, 1.380402, 39.835396], [4.065303, 1.231391, 0.308794], [1.463212, 4.137179, 24.033541], [1.399702, 4.124468, 31.832784], [1.389192, 4.106364, 39.643157], [4.188537, 4.059463, 24.347096], [4.161702, 4.122404, 32.009191], [4.144607, 4.136447, 39.83626], [4.371139, 4.003553, 0.311246], [0.19726, 5.487836, 26.097863], [0.141621, 5.504732, 33.872637], [0.168593, 5.501357, 41.696084], [2.609048, 2.695469, 26.099214], [2.655805, 2.742733, 33.872637], [2.636087, 2.737039, 41.707459], [1.429421, 1.317051, 28.15875], [1.397724, 1.362468, 35.91249], [1.406121, 1.356179, 43.786476], [4.191929, 1.364162, 27.937109], [4.159724, 1.360404, 35.736082], [4.171195, 1.353537, 43.539808], [1.383673, 4.079987, 28.142857], [1.399702, 4.124468, 35.91249], [1.412749, 4.113978, 43.783243], [4.144009, 4.123582, 27.927446], [4.161702, 4.122404, 35.736082], [4.167919, 4.115826, 43.536947], [5.298488, 5.303886, 22.209339], [5.40678, 5.489498, 29.980059], [5.417805, 5.504141, 37.775936], [5.34107, 5.485781, 45.645823], [2.920352, 2.735535, 29.980918], [2.903621, 2.74214, 37.775936], [3.016286, 2.725679, 45.620806], [-0.01508, 5.596157, 24.16175], [0.017713, 5.504436, 31.920987], [0.019756, 5.516998, 39.765016], [2.757316, 2.824457, 24.175229], [2.779713, 2.742436, 31.920987], [2.775723, 2.754384, 39.718217], [2.642148, 2.72952, -0.034547], [0.008618, 5.536525, 28.035736], [0.017713, 5.504437, 35.824286], [-0.003313, 5.559018, 43.725159], [2.761309, 2.770961, 28.044535], [2.779713, 2.742436, 35.824286], [2.771168, 2.796003, 43.624673], [2.770863, 5.530687, 26.112721], [2.782132, 5.50412, 33.872637], [2.779969, 5.531545, 41.690589], [0.00634, 2.773642, 26.097383], [0.015294, 2.74212, 33.872637], [5.533433, 2.768656, 41.691071], [2.712542, 5.626486, 22.225696], [2.777053, 5.509296, 29.98868], [2.777294, 5.504754, 37.775936], [2.784462, 5.553128, 45.567939], [0.013097, 2.74894, 29.98427], [0.020132, 2.742754, 37.775936], [0.000206, 2.801213, 45.58203]]}}, "run_times": ["r²SCAN relaxation of a strained layer in the DFT code, 2 runs (20 atoms): 23 to 38 s each on 16 vCPUs (AMD EPYC).", "r²SCAN bands and permittivity of a strained layer in the DFT code (20 atoms): 263 s on 16 vCPUs (AMD EPYC).", "r²SCAN, HSE06, dielectric-dependent hybrid and spin–orbit levels of a strained layer in the DFT code, 2 runs (20 atoms): 81 to 133 s each on 16 vCPUs (AMD EPYC).", "r²SCAN relaxation of a strained layer in the DFT code, 2 runs (20 atoms): 50 to 138 s each on 16 vCPUs (AMD EPYC, Intel Xeon).", "r²SCAN bands and permittivity of a strained layer in the DFT code (20 atoms): 383 s on 16 vCPUs (Intel Xeon).", "r²SCAN relaxation of the superlattice (120 atoms): 303 s on 16 vCPUs (AMD EPYC)."]}